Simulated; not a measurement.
{"pair": "Li–Ca", "atomic_numbers": [3, 20], "series": ["Short-range repulsion between Li and another atom", "Short-range repulsion between Ca and another atom"], "about": "The energy of two neutral atoms as they're pushed together, over that of the separate atoms in the same method. It sets how an ion scatters and slows in plasma etching, sputtering and implantation. Each value is that of the lowest electronic state found with the nuclei at rest. A real collision can be too fast to stay in that state, and can eject electrons, and in a solid the neighbours change the last few eV.", "method": "All-electron calculations in PySCF, spin-unrestricted, with scalar relativity (spin-free X2C), Gaussian nuclei, density fitting and no spin–orbit coupling. The basis is Dyall's uncontracted all-electron triple-zeta one, to which we added even-tempered diffuse functions, and d and f functions in its gaps. It has no counterpoise correction. Of the functionals, r²SCAN is the main one, and only ωB97M-V has a term for dispersion.", "search": "At each distance r²SCAN searched the spins and the numbers of filled σ, π, δ and φ orbitals, in the like double-zeta basis, with real orbitals and the symmetry C2v. It moved one electron at a time, tried the neighbouring distances' configurations and orbitals, and tried opposite spins on the two atoms. The other methods ranked up to twelve of its configurations within 2 eV of its lowest, in that basis. Its own lowest few and each of theirs were then run in the triple-zeta basis, where each method gives its lowest. They all start from r²SCAN's orbitals, so they can miss a state that it puts higher or lacks, as where Hartree–Fock would part the two spins further, or slide into another of the same symmetry. No solution's stability was tested, so one may be a saddle point, and too high. For each free atom, up to eight within 2 eV were run in every method. A d-block atom was also run from every high-spin filling of its s and d orbitals, and of their hybrids. Under about 100 eV, Hartree–Fock then made a like search of its own for the pair, and gives the lower of its two results. MP2 and CCSD(T) weren't run on that search's states.", "correlated_methods": "CCSD(T) is unrestricted MP2 in the triple-zeta basis, plus the difference between CCSD(T) and MP2 in the double-zeta one, without its highest empty orbitals. For the pair it's the lowest over the configurations that are lowest in r²SCAN, ωB97M-V or MP2. A run with an amplitude over 0.6 has broken down, and isn't counted, for the pair or for an atom. CCSD(T) also needs the same Hartree–Fock determinant in both bases. So under 100 eV it isn't given where a jump in the difference between their MP2 correlation energies suggests otherwise, as at about 0.2% of points. MP2 and CCSD(T) correlate all 23 electrons.", "formulas": "ZBL, Kr–C and Molière aren't calculations of this pair. They're the general screened Coulomb formulas that simulators of sputtering and implantation use, with the last two on Firsov's screening length, as in SDTrimSP's manual (Mutzke et al., report IPP 2019-02).", "numerical_checks": "A sample of 89 pairs was searched again, about twice as widely. Atoms with open d shells are the hardest to search, and there is one such atom in 39 of those pairs, and two in 14. Of the sample's 1845 distances, the second search was over 0.05 eV lower at 5 (at worst by 0.08 eV, for Mg–La at 2.2 Å, or 4% of its energy of 2.11 eV), and the first at 4 (at worst by 0.12 eV, for Br–Zr at 2 Å, or 7.1% of its energy of -1.67 eV). At 24 test geometries of 12 pairs, a much finer grid, exact integrals on the same density, and dropping fewer nearly dependent functions each moved r²SCAN's repulsion by at most 0.004 eV, and at most 0.7%.", "lab_check": "This sort of pair hasn't been checked against measurements, which we have only for pairs of noble gases. Pairs of noble gases missed our check against 26 curves of 14 pairs, which were fitted to the scattering of fast beams between 1954 and 1974, and mostly come from one review (Leonas, Sov. Phys. Usp. 15, 266 (1973)). At the middles of those curves, from 0.4 to 78 eV, r²SCAN's closest approach is off by a mean 5.4% (the mark was 5%, the signed mean is +3.7% and the worst 13%), CCSD(T)'s by 5.4% and the ZBL formula's by 9.7%. In its changes between pairs, of a mean 0.61 Å, r²SCAN is off by 21% (the mark was a third), with the right sign in 219 of the 222 over 0.1 Å.", "free_atoms_in_r²SCAN": {"Li": {"spin": 1, "highest_filled_level_eV": -3.26}, "Ca": {"spin": 0, "highest_filled_level_eV": -3.83}}, "energies_eV": [{"distance_Å": 0.07, "r²SCAN": 7770.7, "LDA": 7768.6, "PBE0": 7771.2, "ωB97M-V": 7773.2, "Hartree–Fock": 7776.5, "MP2": 7773.1, "CCSD(T)": 7773.5, "ZBL": 7587.8, "Kr–C": 7861.8, "Molière": 7478.6}, {"distance_Å": 0.1, "r²SCAN": 4623.2, "LDA": 4620.9, "PBE0": 4623.5, "ωB97M-V": 4625.0, "Hartree–Fock": 4628.3, "MP2": 4624.9, "CCSD(T)": 4625.3, "ZBL": 4482.5, "Kr–C": 4664.2, "Molière": 4448.6}, {"distance_Å": 0.125, "r²SCAN": 3267.9, "LDA": 3264.8, "PBE0": 3267.8, "ωB97M-V": 3269.0, "Hartree–Fock": 3273.5, "MP2": 3269.0, "CCSD(T)": 3269.4, "ZBL": 3146.3, "Kr–C": 3284.4, "Molière": 3139.0}, {"distance_Å": 0.15, "r²SCAN": 2433.9, "LDA": 2430.5, "PBE0": 2433.7, "ωB97M-V": 2434.9, "Hartree–Fock": 2439.5, "MP2": 2435.1, "CCSD(T)": 2435.4, "ZBL": 2316.9, "Kr–C": 2428.3, "Molière": 2324.2}, {"distance_Å": 0.2, "r²SCAN": 1493.3, "LDA": 1489.6, "PBE0": 1493.4, "ωB97M-V": 1494.5, "Hartree–Fock": 1499.3, "MP2": 1495.1, "CCSD(T)": 1495.5, "ZBL": 1378.3, "Kr–C": 1461.3, "Molière": 1402.6}, {"distance_Å": 0.25, "r²SCAN": 984.2, "LDA": 981.0, "PBE0": 984.5, "ωB97M-V": 985.5, "Hartree–Fock": 989.9, "MP2": 986.3, "CCSD(T)": 986.5, "ZBL": 888.0, "Kr–C": 956.4, "Molière": 923.3}, {"distance_Å": 0.3, "r²SCAN": 671.6, "LDA": 668.9, "PBE0": 671.9, "ωB97M-V": 672.6, "Hartree–Fock": 676.4, "MP2": 673.3, "CCSD(T)": 673.5, "ZBL": 603.1, "Kr–C": 661.2, "Molière": 645.2}, {"distance_Å": 0.35, "r²SCAN": 470.2, "LDA": 467.9, "PBE0": 470.6, "ωB97M-V": 471.2, "Hartree–Fock": 474.4, "MP2": 471.7, "CCSD(T)": 471.8, "ZBL": 425.5, "Kr–C": 475.0, "Molière": 471.2}, {"distance_Å": 0.4, "r²SCAN": 337.9, "LDA": 335.8, "PBE0": 338.2, "ωB97M-V": 338.8, "Hartree–Fock": 341.7, "MP2": 339.2, "CCSD(T)": 339.3, "ZBL": 309.3, "Kr–C": 351.2, "Molière": 355.7}, {"distance_Å": 0.45, "r²SCAN": 249.5, "LDA": 247.5, "PBE0": 249.8, "ωB97M-V": 250.3, "Hartree–Fock": 253.1, "MP2": 250.8, "CCSD(T)": 250.8, "ZBL": 230.2, "Kr–C": 265.4, "Molière": 275.5}, {"distance_Å": 0.5, "r²SCAN": 189.4, "LDA": 187.5, "PBE0": 189.7, "ωB97M-V": 190.2, "Hartree–Fock": 192.9, "MP2": 190.7, "CCSD(T)": 190.8, "ZBL": 174.8, "Kr–C": 204.3, "Molière": 217.8}, {"distance_Å": 0.6, "r²SCAN": 118.2, "LDA": 116.5, "PBE0": 118.5, "ωB97M-V": 119.1, "Hartree–Fock": 121.5, "MP2": 119.6, "CCSD(T)": 119.7, "ZBL": 105.7, "Kr–C": 126.2, "Molière": 142.2}, {"distance_Å": 0.7, "r²SCAN": 79.43, "LDA": 77.93, "PBE0": 79.81, "ωB97M-V": 80.02, "Hartree–Fock": 82.65, "MP2": 80.75, "CCSD(T)": 80.58, "ZBL": 67.21, "Kr–C": 81.54, "Molière": 96.7}, {"distance_Å": 0.8, "r²SCAN": 54.61, "LDA": 52.97, "PBE0": 54.71, "ωB97M-V": 54.92, "Hartree–Fock": 57.55, "MP2": 55.7, "CCSD(T)": 55.55, "ZBL": 44.36, "Kr–C": 54.54, "Molière": 67.62}, {"distance_Å": 0.9, "r²SCAN": 37.31, "LDA": 35.89, "PBE0": 37.43, "ωB97M-V": 37.63, "Hartree–Fock": 40.04, "MP2": 38.37, "CCSD(T)": 38.22, "ZBL": 30.14, "Kr–C": 37.52, "Molière": 48.22}, {"distance_Å": 1.0, "r²SCAN": 25.39, "LDA": 24.2, "PBE0": 25.53, "ωB97M-V": 25.72, "Hartree–Fock": 27.82, "MP2": 26.44, "CCSD(T)": 26.23, "ZBL": 20.97, "Kr–C": 26.41, "Molière": 34.89}, {"distance_Å": 1.1, "r²SCAN": 17.33, "LDA": 16.39, "PBE0": 17.54, "ωB97M-V": 17.72, "Hartree–Fock": 19.51, "MP2": 18.46, "CCSD(T)": 18.19, "ZBL": 14.86, "Kr–C": 18.95, "Molière": 25.52}, {"distance_Å": 1.2, "r²SCAN": 11.98, "LDA": 11.28, "PBE0": 12.28, "ωB97M-V": 12.46, "Hartree–Fock": 13.97, "MP2": 13.21, "CCSD(T)": 12.89, "ZBL": 10.7, "Kr–C": 13.81, "Molière": 18.83}, {"distance_Å": 1.3, "r²SCAN": 8.482, "LDA": 7.97, "PBE0": 8.851, "ωB97M-V": 9.022, "Hartree–Fock": 10.28, "MP2": 9.756, "CCSD(T)": 9.423, "ZBL": 7.817, "Kr–C": 10.19, "Molière": 14.0}, {"distance_Å": 1.4, "r²SCAN": 6.202, "LDA": 5.826, "PBE0": 6.6, "ωB97M-V": 6.774, "Hartree–Fock": 7.819, "MP2": 7.468, "CCSD(T)": 7.134, "ZBL": 5.777, "Kr–C": 7.606, "Molière": 10.47}, {"distance_Å": 1.5, "r²SCAN": 4.701, "LDA": 4.413, "PBE0": 5.092, "ωB97M-V": 5.274, "Hartree–Fock": 6.135, "MP2": 5.918, "CCSD(T)": 5.588, "ZBL": 4.317, "Kr–C": 5.728, "Molière": 7.872}, {"distance_Å": 1.6, "r²SCAN": 3.692, "LDA": 3.444, "PBE0": 4.039, "ωB97M-V": 4.236, "Hartree–Fock": 4.94, "MP2": 4.823, "CCSD(T)": 4.5, "ZBL": 3.259, "Kr–C": 4.346, "Molière": 5.945}, {"distance_Å": 1.8, "r²SCAN": 2.375, "LDA": 2.177, "PBE0": 2.649, "ωB97M-V": 2.892, "Hartree–Fock": 3.355, "MP2": 3.363, "CCSD(T)": 3.053, "ZBL": 1.908, "Kr–C": 2.548, "Molière": 3.429}, {"distance_Å": 2.0, "r²SCAN": 1.468, "LDA": 1.322, "PBE0": 1.719, "ωB97M-V": 2.006, "Hartree–Fock": 2.308, "MP2": 2.386, "CCSD(T)": 2.082, "ZBL": 1.154, "Kr–C": 1.522, "Molière": 2.003}, {"distance_Å": 2.2, "r²SCAN": 0.836, "LDA": 0.725, "PBE0": 1.064, "ωB97M-V": 1.376, "Hartree–Fock": 1.561, "MP2": 1.7, "CCSD(T)": 1.39, "ZBL": 0.719, "Kr–C": 0.921, "Molière": 1.181}, {"distance_Å": 2.4, "r²SCAN": 0.42, "LDA": 0.344, "PBE0": 0.633, "ωB97M-V": 0.77, "Hartree–Fock": 1.045, "MP2": 1.007, "CCSD(T)": 0.758, "ZBL": 0.459, "Kr–C": 0.564, "Molière": 0.703}, {"distance_Å": 2.6, "r²SCAN": 0.137, "LDA": 0.0, "PBE0": 0.209, "ωB97M-V": 0.293, "Hartree–Fock": 0.66, "MP2": 0.518, "CCSD(T)": 0.286, "ZBL": 0.3, "Kr–C": 0.348, "Molière": 0.421}, {"distance_Å": 2.8, "r²SCAN": -0.183, "LDA": -0.273, "PBE0": -0.103, "ωB97M-V": 0.012, "Hartree–Fock": 0.294, "MP2": 0.215, "CCSD(T)": -0.004, "ZBL": 0.199, "Kr–C": 0.216, "Molière": 0.254}, {"distance_Å": 3.0, "r²SCAN": -0.363, "LDA": -0.419, "PBE0": -0.278, "ωB97M-V": -0.135, "Hartree–Fock": 0.072, "MP2": 0.049, "CCSD(T)": -0.162, "ZBL": 0.135, "Kr–C": 0.135, "Molière": 0.154}], "closest_approach": {"about": "The turning point of a head-on collision with that energy in the centre-of-mass frame, by interpolating each method's energies.", "values": [{"energy_eV": 1, "distance_Å": {"r²SCAN": 2.14, "LDA": 2.098, "PBE0": 2.226, "ωB97M-V": 2.32, "Hartree–Fock": 2.421, "MP2": 2.402, "CCSD(T)": 2.318, "ZBL": 2.059, "Kr–C": 2.167, "Molière": 2.264}, "formulas'_errors_in_%_of_r²SCAN's_distance": {"ZBL": -3.8, "Kr–C": 1.3, "Molière": 5.8}, "of_the_methods_but_Hartree–Fock": {"spread_in_%_of_r²SCAN's_distance": 14.2, "against_ZBL": "all stop the atoms farther apart"}}, {"energy_eV": 3, "distance_Å": {"r²SCAN": 1.694, "LDA": 1.659, "PBE0": 1.741, "ωB97M-V": 1.78, "Hartree–Fock": 1.86, "MP2": 1.866, "CCSD(T)": 1.809, "ZBL": 1.63, "Kr–C": 1.738, "Molière": 1.849}, "formulas'_errors_in_%_of_r²SCAN's_distance": {"ZBL": -3.7, "Kr–C": 2.6, "Molière": 9.2}, "of_the_methods_but_Hartree–Fock": {"spread_in_%_of_r²SCAN's_distance": 12.2, "against_ZBL": "all stop the atoms farther apart"}}, {"energy_eV": 10, "distance_Å": {"r²SCAN": 1.251, "LDA": 1.234, "PBE0": 1.262, "ωB97M-V": 1.267, "Hartree–Fock": 1.31, "MP2": 1.291, "CCSD(T)": 1.28, "ZBL": 1.221, "Kr–C": 1.306, "Molière": 1.416}, "formulas'_errors_in_%_of_r²SCAN's_distance": {"ZBL": -2.4, "Kr–C": 4.4, "Molière": 13.2}, "of_the_methods_but_Hartree–Fock": {"spread_in_%_of_r²SCAN's_distance": 4.6, "against_ZBL": "all stop the atoms farther apart"}}, {"energy_eV": 30, "distance_Å": {"r²SCAN": 0.957, "LDA": 0.946, "PBE0": 0.958, "ωB97M-V": 0.959, "Hartree–Fock": 0.979, "MP2": 0.966, "CCSD(T)": 0.964, "ZBL": 0.901, "Kr–C": 0.963, "Molière": 1.048}, "formulas'_errors_in_%_of_r²SCAN's_distance": {"ZBL": -5.8, "Kr–C": 0.7, "Molière": 9.5}, "of_the_methods_but_Hartree–Fock": {"spread_in_%_of_r²SCAN's_distance": 2.1, "against_ZBL": "all stop the atoms farther apart"}}, {"energy_eV": 100, "distance_Å": {"r²SCAN": 0.641, "LDA": 0.637, "PBE0": 0.642, "ωB97M-V": 0.643, "Hartree–Fock": 0.649, "MP2": 0.644, "CCSD(T)": 0.644, "ZBL": 0.612, "Kr–C": 0.652, "Molière": 0.691}, "formulas'_errors_in_%_of_r²SCAN's_distance": {"ZBL": -4.5, "Kr–C": 1.8, "Molière": 7.9}, "of_the_methods_but_Hartree–Fock": {"spread_in_%_of_r²SCAN's_distance": 1.2, "against_ZBL": "all stop the atoms farther apart"}}, {"energy_eV": 300, "distance_Å": {"r²SCAN": 0.4191, "LDA": 0.418, "PBE0": 0.4192, "ωB97M-V": 0.4195, "Hartree–Fock": 0.4211, "MP2": 0.4198, "CCSD(T)": 0.4198, "ZBL": 0.405, "Kr–C": 0.4277, "Molière": 0.4329}, "formulas'_errors_in_%_of_r²SCAN's_distance": {"ZBL": -3.4, "Kr–C": 2.1, "Molière": 3.3}, "of_the_methods_but_Hartree–Fock": {"spread_in_%_of_r²SCAN's_distance": 0.4, "against_ZBL": "all stop the atoms farther apart"}}, {"energy_eV": 1000, "distance_Å": {"r²SCAN": 0.248, "LDA": 0.2476, "PBE0": 0.248, "ωB97M-V": 0.2482, "Hartree–Fock": 0.2487, "MP2": 0.2483, "CCSD(T)": 0.2483, "ZBL": 0.2358, "Kr–C": 0.2444, "Molière": 0.2398}, "formulas'_errors_in_%_of_r²SCAN's_distance": {"ZBL": -4.9, "Kr–C": -1.5, "Molière": -3.3}, "of_the_methods_but_Hartree–Fock": {"spread_in_%_of_r²SCAN's_distance": 0.3, "against_ZBL": "all stop the atoms farther apart"}}, {"energy_eV": 3000, "distance_Å": {"r²SCAN": 0.1319, "LDA": 0.1318, "PBE0": 0.1319, "ωB97M-V": 0.1319, "Hartree–Fock": 0.132, "MP2": 0.1319, "CCSD(T)": 0.1319, "ZBL": 0.1287, "Kr–C": 0.1321, "Molière": 0.1286}, "formulas'_errors_in_%_of_r²SCAN's_distance": {"ZBL": -2.4, "Kr–C": 0.2, "Molière": -2.5}, "of_the_methods_but_Hartree–Fock": {"spread_in_%_of_r²SCAN's_distance": 0.1, "against_ZBL": "all stop the atoms farther apart"}}]}, "momentum_transfer_cross_section": {"about": "The classical scattering integral of 1 − cos θ over the impact area, at that energy in the centre-of-mass frame, by our own quadrature. A calculated curve counts only where it's positive, so the pair's attraction is left out. The nuclear stopping is the energy that the moving atom loses to one at rest, integrated over the impact area, and so is that area times half its loss in a head-on collision. It's for the elements' mean masses, and leaves out electronic stopping.", "values": [{"energy_eV": 100, "area_Å²": {"r²SCAN": 1.73, "LDA": 1.7, "PBE0": 1.73, "ωB97M-V": 1.73, "Hartree–Fock": 1.78, "MP2": 1.75, "CCSD(T)": 1.74, "ZBL": 1.53, "Kr–C": 1.74, "Molière": 2.02}, "formulas'_errors_in_%_of_r²SCAN's_area": {"ZBL": -11.5, "Kr–C": 1.0, "Molière": 17.0}, "nuclear_stopping": {"Li on Ca": {"energy_in_the_laboratory_eV": 117, "eV_Å²": {"r²SCAN": 51.0, "ZBL": 45.2}}, "Ca on Li": {"energy_in_the_laboratory_eV": 677, "eV_Å²": {"r²SCAN": 295.0, "ZBL": 261.0}}}}, {"energy_eV": 300, "area_Å²": {"r²SCAN": 0.763, "LDA": 0.757, "PBE0": 0.764, "ωB97M-V": 0.765, "Hartree–Fock": 0.774, "MP2": 0.766, "CCSD(T)": 0.767, "ZBL": 0.709, "Kr–C": 0.799, "Molière": 0.86}, "formulas'_errors_in_%_of_r²SCAN's_area": {"ZBL": -7.1, "Kr–C": 4.8, "Molière": 12.7}, "nuclear_stopping": {"Li on Ca": {"energy_in_the_laboratory_eV": 352, "eV_Å²": {"r²SCAN": 67.6, "ZBL": 62.8}}, "Ca on Li": {"energy_in_the_laboratory_eV": 2032, "eV_Å²": {"r²SCAN": 390.0, "ZBL": 362.0}}}}, {"energy_eV": 1000, "area_Å²": {"r²SCAN": 0.288, "LDA": 0.287, "PBE0": 0.288, "ωB97M-V": 0.289, "Hartree–Fock": 0.29, "MP2": 0.289, "CCSD(T)": 0.289, "ZBL": 0.263, "Kr–C": 0.288, "Molière": 0.286}, "formulas'_errors_in_%_of_r²SCAN's_area": {"ZBL": -8.6, "Kr–C": 0.0, "Molière": -0.8}, "nuclear_stopping": {"Li on Ca": {"energy_in_the_laboratory_eV": 1173, "eV_Å²": {"r²SCAN": 85.1, "ZBL": 77.7}}, "Ca on Li": {"energy_in_the_laboratory_eV": 6775, "eV_Å²": {"r²SCAN": 491.0, "ZBL": 449.0}}}}, {"energy_eV": 3000, "area_Å²": {"r²SCAN": 0.0961, "LDA": 0.0959, "PBE0": 0.0961, "ωB97M-V": 0.0962, "Hartree–Fock": 0.0965, "MP2": 0.0962, "CCSD(T)": 0.0962, "ZBL": 0.089, "Kr–C": 0.0949, "Molière": 0.091}, "formulas'_errors_in_%_of_r²SCAN's_area": {"ZBL": -7.4, "Kr–C": -1.2, "Molière": -5.3}, "nuclear_stopping": {"Li on Ca": {"energy_in_the_laboratory_eV": 3519, "eV_Å²": {"r²SCAN": 85.1, "ZBL": 78.8}}, "Ca on Li": {"energy_in_the_laboratory_eV": 20325, "eV_Å²": {"r²SCAN": 492.0, "ZBL": 455.0}}}}]}, "electronic_states": {"about": "In r²SCAN. The screening is the energy as a share of the bare nuclei's repulsion. The spin is the excess of electrons with one spin over those with the other, or 2S. Where S² is well over S(S + 1), the determinant mixes several spin states, and its spin needn't be the true ground state's. Other methods' spins are given where their lowest configuration's differs. A dipole is positive if the second atom's end is. The next configuration's energy is over the lowest's, and is given only where one that was run lies within 1 eV. It has to differ in its numbers of σ, π, δ or φ electrons, or of doubly filled orbitals.", "values": [{"distance_Å": 0.07, "screening": 0.63, "electrons": "12 σ, 10 π, 1 δ", "spin": 5, "S²": 8.75, "highest_filled_level_eV": -3.72, "dipole_D": 1.58, "next_configuration_eV": 0.98, "starts_tried": 20}, {"distance_Å": 0.1, "screening": 0.535, "electrons": "12 σ, 10 π, 1 δ", "spin": 5, "S²": 8.75, "highest_filled_level_eV": -3.31, "dipole_D": 1.79, "next_configuration_eV": 0.86, "starts_tried": 17}, {"distance_Å": 0.125, "screening": 0.473, "electrons": "13 σ, 10 π", "spin": 3, "S²": 3.75, "highest_filled_level_eV": -3.52, "dipole_D": 1.38, "next_configuration_eV": 1.0, "starts_tried": 22}, {"distance_Å": 0.15, "screening": 0.423, "electrons": "13 σ, 10 π", "spin": 3, "S²": 3.75, "highest_filled_level_eV": -3.47, "dipole_D": 1.25, "starts_tried": 21}, {"distance_Å": 0.2, "screening": 0.346, "electrons": "13 σ, 10 π", "spin": 3, "S²": 3.75, "highest_filled_level_eV": -3.41, "dipole_D": 1.04, "starts_tried": 17}, {"distance_Å": 0.25, "screening": 0.285, "electrons": "13 σ, 10 π", "spin": 3, "S²": 3.75, "highest_filled_level_eV": -3.35, "dipole_D": 0.88, "starts_tried": 17}, {"distance_Å": 0.3, "screening": 0.233, "electrons": "13 σ, 10 π", "spin": 3, "S²": 3.75, "highest_filled_level_eV": -3.29, "dipole_D": 0.76, "starts_tried": 16}, {"distance_Å": 0.35, "screening": 0.19, "electrons": "13 σ, 10 π", "spin": 3, "S²": 3.75, "highest_filled_level_eV": -3.26, "dipole_D": 0.69, "starts_tried": 16}, {"distance_Å": 0.4, "screening": 0.156, "electrons": "13 σ, 10 π", "spin": 3, "S²": 3.75, "highest_filled_level_eV": -3.27, "dipole_D": 0.7, "starts_tried": 16}, {"distance_Å": 0.45, "screening": 0.13, "electrons": "13 σ, 10 π", "spin": 3, "S²": 3.75, "highest_filled_level_eV": -3.35, "dipole_D": 0.78, "starts_tried": 17}, {"distance_Å": 0.5, "screening": 0.11, "electrons": "13 σ, 10 π", "spin": 3, "S²": 3.75, "highest_filled_level_eV": -3.52, "dipole_D": 0.86, "starts_tried": 14}, {"distance_Å": 0.6, "screening": 0.0821, "electrons": "13 σ, 10 π", "spin": 3, "S²": 3.75, "highest_filled_level_eV": -3.26, "dipole_D": 0.97, "starts_tried": 12}, {"distance_Å": 0.7, "screening": 0.0644, "electrons": "13 σ, 10 π", "spin": 3, "S²": 3.75, "highest_filled_level_eV": -2.68, "dipole_D": 1.54, "spin_in_other_methods": {"LDA": 1, "ωB97M-V": 1, "Hartree–Fock": 1, "MP2": 1, "CCSD(T)": 1}, "next_configuration_eV": 0.31, "starts_tried": 15}, {"distance_Å": 0.8, "screening": 0.0506, "electrons": "14 σ, 9 π", "spin": 1, "S²": 0.76, "highest_filled_level_eV": -4.02, "dipole_D": 4.0, "next_configuration_eV": 0.04, "starts_tried": 15}, {"distance_Å": 0.9, "screening": 0.0389, "electrons": "14 σ, 9 π", "spin": 1, "S²": 0.76, "highest_filled_level_eV": -3.89, "dipole_D": 4.0, "next_configuration_eV": 0.08, "starts_tried": 17}, {"distance_Å": 1.0, "screening": 0.0294, "electrons": "14 σ, 9 π", "spin": 1, "S²": 0.77, "highest_filled_level_eV": -3.78, "dipole_D": 3.84, "next_configuration_eV": 0.03, "starts_tried": 18}, {"distance_Å": 1.1, "screening": 0.0221, "electrons": "13 σ, 10 π", "spin": 3, "S²": 3.75, "highest_filled_level_eV": -2.65, "dipole_D": 4.35, "spin_in_other_methods": {"LDA": 1, "PBE0": 1, "ωB97M-V": 1, "Hartree–Fock": 1, "MP2": 1, "CCSD(T)": 1}, "next_configuration_eV": 0.04, "starts_tried": 19}, {"distance_Å": 1.2, "screening": 0.0166, "electrons": "13 σ, 10 π", "spin": 3, "S²": 3.75, "highest_filled_level_eV": -2.73, "dipole_D": 4.34, "spin_in_other_methods": {"LDA": 1, "PBE0": 1, "ωB97M-V": 1, "Hartree–Fock": 1, "MP2": 1, "CCSD(T)": 1}, "next_configuration_eV": 0.1, "starts_tried": 18}, {"distance_Å": 1.3, "screening": 0.0128, "electrons": "13 σ, 10 π", "spin": 3, "S²": 3.75, "highest_filled_level_eV": -2.79, "dipole_D": 4.18, "spin_in_other_methods": {"LDA": 1, "PBE0": 1, "ωB97M-V": 1, "Hartree–Fock": 1, "MP2": 1, "CCSD(T)": 1}, "next_configuration_eV": 0.13, "starts_tried": 17}, {"distance_Å": 1.4, "screening": 0.0101, "electrons": "13 σ, 10 π", "spin": 3, "S²": 3.75, "highest_filled_level_eV": -2.83, "dipole_D": 3.93, "spin_in_other_methods": {"LDA": 1, "PBE0": 1, "ωB97M-V": 1, "Hartree–Fock": 1, "MP2": 1, "CCSD(T)": 1}, "next_configuration_eV": 0.13, "starts_tried": 17}, {"distance_Å": 1.5, "screening": 0.00816, "electrons": "13 σ, 10 π", "spin": 3, "S²": 3.75, "highest_filled_level_eV": -2.84, "dipole_D": 3.66, "spin_in_other_methods": {"LDA": 1, "PBE0": 1, "ωB97M-V": 1, "Hartree–Fock": 1, "MP2": 1, "CCSD(T)": 1}, "next_configuration_eV": 0.11, "starts_tried": 17}, {"distance_Å": 1.6, "screening": 0.00684, "electrons": "13 σ, 10 π", "spin": 3, "S²": 3.75, "highest_filled_level_eV": -2.83, "dipole_D": 3.46, "spin_in_other_methods": {"LDA": 1, "PBE0": 1, "ωB97M-V": 1, "Hartree–Fock": 1, "MP2": 1, "CCSD(T)": 1}, "next_configuration_eV": 0.07, "starts_tried": 17}, {"distance_Å": 1.8, "screening": 0.00495, "electrons": "14 σ, 9 π", "spin": 1, "S²": 0.95, "highest_filled_level_eV": -3.55, "dipole_D": 0.4, "next_configuration_eV": 0.12, "starts_tried": 17}, {"distance_Å": 2.0, "screening": 0.0034, "electrons": "14 σ, 9 π", "spin": 1, "S²": 0.97, "highest_filled_level_eV": -3.2, "dipole_D": 0.04, "next_configuration_eV": 0.37, "starts_tried": 18}, {"distance_Å": 2.2, "screening": 0.00213, "electrons": "14 σ, 9 π", "spin": 1, "S²": 0.98, "highest_filled_level_eV": -2.88, "dipole_D": -0.06, "next_configuration_eV": 0.59, "starts_tried": 14}, {"distance_Å": 2.4, "screening": 0.00117, "electrons": "14 σ, 9 π", "spin": 1, "S²": 0.99, "highest_filled_level_eV": -2.62, "dipole_D": -0.09, "next_configuration_eV": 0.23, "starts_tried": 18}, {"distance_Å": 2.6, "screening": 0.000411, "electrons": "15 σ, 8 π", "spin": 1, "S²": 0.78, "highest_filled_level_eV": -2.78, "dipole_D": -0.77, "next_configuration_eV": 0.04, "starts_tried": 18}, {"distance_Å": 2.8, "screening": -0.000593, "electrons": "15 σ, 8 π", "spin": 1, "S²": 0.78, "highest_filled_level_eV": -2.82, "dipole_D": -0.85, "next_configuration_eV": 0.25, "starts_tried": 18}, {"distance_Å": 3.0, "screening": -0.00126, "electrons": "15 σ, 8 π", "spin": 1, "S²": 0.78, "highest_filled_level_eV": -2.87, "dipole_D": -0.89, "next_configuration_eV": 0.41, "starts_tried": 14}]}, "convergence_with_the_basis": [{"distance_Å": 0.125, "r²SCAN_eV": {"double_zeta": 3274.2, "triple_zeta": 3267.9, "quadruple_zeta": 3266.3}, "triple_over_quadruple_in_%": 0.0}, {"distance_Å": 0.4, "r²SCAN_eV": {"double_zeta": 339.5, "triple_zeta": 337.9, "quadruple_zeta": 337.7}, "triple_over_quadruple_in_%": 0.0}, {"distance_Å": 1.0, "r²SCAN_eV": {"double_zeta": 25.79, "triple_zeta": 25.39, "quadruple_zeta": 25.35}, "triple_over_quadruple_in_%": 0.2}, {"distance_Å": 1.8, "r²SCAN_eV": {"double_zeta": 2.528, "triple_zeta": 2.375, "quadruple_zeta": 2.359}, "triple_over_quadruple_in_%": 0.6}], "against_VASP": {"about": "How close VASP's PAW files can come. These are other runs than those above: r²SCAN without spin and with Fermi smearing of 0.3 eV, for the pair and its atoms, so that both codes treat spin and occupations alike. The values are free energies. VASP had its PBE-made files, a cubic box of 11 Å and the stated cutoff. Its error is against PySCF with all electrons, and includes those of its frozen cores, its overlapping spheres, its cutoff and its box, and that of PySCF's basis. The box's reached 3.5% in tests with Cs, at 3 eV. VASP's error is given as a percentage only where the all-electron repulsion is over 3 eV. A null is a run that didn't converge or finish, as VASP's may not where its spheres overlap far.", "values": [{"distance_Å": 0.45, "all_electrons_eV": 250.6, "VASP_eV": {"Li and Ca_pv at 400 eV": 92.85, "Li_sv and Ca_sv at 500 eV": null, "Li_AE_GW and Ca_sv_GW at 900 eV": 324.3}, "error_in_%": {"Li and Ca_pv at 400 eV": -62.9, "Li_AE_GW and Ca_sv_GW at 900 eV": 29.4}}, {"distance_Å": 0.5, "all_electrons_eV": 190.6, "VASP_eV": {"Li and Ca_pv at 400 eV": 72.43, "Li_sv and Ca_sv at 500 eV": 206.4, "Li_AE_GW and Ca_sv_GW at 900 eV": 251.8}, "error_in_%": {"Li and Ca_pv at 400 eV": -62.0, "Li_sv and Ca_sv at 500 eV": 8.3, "Li_AE_GW and Ca_sv_GW at 900 eV": 32.1}}, {"distance_Å": 0.6, "all_electrons_eV": 119.2, "VASP_eV": {"Li and Ca_pv at 400 eV": 44.98, "Li_sv and Ca_sv at 500 eV": 107.9, "Li_AE_GW and Ca_sv_GW at 900 eV": 153.0}, "error_in_%": {"Li and Ca_pv at 400 eV": -62.3, "Li_sv and Ca_sv at 500 eV": -9.5, "Li_AE_GW and Ca_sv_GW at 900 eV": 28.4}}, {"distance_Å": 0.7, "all_electrons_eV": 79.82, "VASP_eV": {"Li and Ca_pv at 400 eV": 28.88, "Li_sv and Ca_sv at 500 eV": 46.84, "Li_AE_GW and Ca_sv_GW at 900 eV": 94.03}, "error_in_%": {"Li and Ca_pv at 400 eV": -63.8, "Li_sv and Ca_sv at 500 eV": -41.3, "Li_AE_GW and Ca_sv_GW at 900 eV": 17.8}}, {"distance_Å": 0.8, "all_electrons_eV": 54.7, "VASP_eV": {"Li and Ca_pv at 400 eV": 19.51, "Li_sv and Ca_sv at 500 eV": 9.606, "Li_AE_GW and Ca_sv_GW at 900 eV": 58.85}, "error_in_%": {"Li and Ca_pv at 400 eV": -64.3, "Li_sv and Ca_sv at 500 eV": -82.4, "Li_AE_GW and Ca_sv_GW at 900 eV": 7.6}}, {"distance_Å": 0.9, "all_electrons_eV": 37.38, "VASP_eV": {"Li and Ca_pv at 400 eV": 14.08, "Li_sv and Ca_sv at 500 eV": -7.547, "Li_AE_GW and Ca_sv_GW at 900 eV": 38.05}, "error_in_%": {"Li and Ca_pv at 400 eV": -62.3, "Li_sv and Ca_sv at 500 eV": -120.2, "Li_AE_GW and Ca_sv_GW at 900 eV": 1.8}}, {"distance_Å": 1.0, "all_electrons_eV": 25.43, "VASP_eV": {"Li and Ca_pv at 400 eV": 10.86, "Li_sv and Ca_sv at 500 eV": 2.513, "Li_AE_GW and Ca_sv_GW at 900 eV": 25.4}, "error_in_%": {"Li and Ca_pv at 400 eV": -57.3, "Li_sv and Ca_sv at 500 eV": -90.1, "Li_AE_GW and Ca_sv_GW at 900 eV": -0.1}}, {"distance_Å": 1.1, "all_electrons_eV": 17.39, "VASP_eV": {"Li and Ca_pv at 400 eV": 8.833, "Li_sv and Ca_sv at 500 eV": 18.39, "Li_AE_GW and Ca_sv_GW at 900 eV": 17.33}, "error_in_%": {"Li and Ca_pv at 400 eV": -49.2, "Li_sv and Ca_sv at 500 eV": 5.8, "Li_AE_GW and Ca_sv_GW at 900 eV": -0.3}}, {"distance_Å": 1.2, "all_electrons_eV": 12.08, "VASP_eV": {"Li and Ca_pv at 400 eV": 7.404, "Li_sv and Ca_sv at 500 eV": 14.82, "Li_AE_GW and Ca_sv_GW at 900 eV": 12.06}, "error_in_%": {"Li and Ca_pv at 400 eV": -38.7, "Li_sv and Ca_sv at 500 eV": 22.7, "Li_AE_GW and Ca_sv_GW at 900 eV": -0.1}}, {"distance_Å": 1.3, "all_electrons_eV": 8.602, "VASP_eV": {"Li and Ca_pv at 400 eV": 6.259, "Li_sv and Ca_sv at 500 eV": 10.2, "Li_AE_GW and Ca_sv_GW at 900 eV": 8.617}, "error_in_%": {"Li and Ca_pv at 400 eV": -27.2, "Li_sv and Ca_sv at 500 eV": 18.6, "Li_AE_GW and Ca_sv_GW at 900 eV": 0.2}}, {"distance_Å": 1.4, "all_electrons_eV": 6.319, "VASP_eV": {"Li and Ca_pv at 400 eV": 5.271, "Li_sv and Ca_sv at 500 eV": 7.112, "Li_AE_GW and Ca_sv_GW at 900 eV": 6.346}, "error_in_%": {"Li and Ca_pv at 400 eV": -16.6, "Li_sv and Ca_sv at 500 eV": 12.6, "Li_AE_GW and Ca_sv_GW at 900 eV": 0.4}}, {"distance_Å": 1.5, "all_electrons_eV": 4.791, "VASP_eV": {"Li and Ca_pv at 400 eV": 4.402, "Li_sv and Ca_sv at 500 eV": 5.124, "Li_AE_GW and Ca_sv_GW at 900 eV": 4.817}, "error_in_%": {"Li and Ca_pv at 400 eV": -8.1, "Li_sv and Ca_sv at 500 eV": 7.0, "Li_AE_GW and Ca_sv_GW at 900 eV": 0.5}}, {"distance_Å": 1.6, "all_electrons_eV": 3.731, "VASP_eV": {"Li and Ca_pv at 400 eV": 3.64, "Li_sv and Ca_sv at 500 eV": 3.852, "Li_AE_GW and Ca_sv_GW at 900 eV": 3.749}, "error_in_%": {"Li and Ca_pv at 400 eV": -2.4, "Li_sv and Ca_sv at 500 eV": 3.3, "Li_AE_GW and Ca_sv_GW at 900 eV": 0.5}}]}, "run_times": ["a free atom's levels in PySCF, in r²SCAN and then Hartree–Fock, to choose its frozen core, 2 runs (1 atoms): 3 s each on 16 vCPUs (AMD EPYC).", "all-electron runs of a free atom in PySCF: a search of its configurations in r²SCAN, and then LDA, PBE0, ωB97M-V, Hartree–Fock, MP2 and CCSD(T), 2 runs (1 atoms): 7 to 37 s each on 16 vCPUs (AMD EPYC).", "all-electron runs of the pair at each distance in PySCF: a search of its configurations in r²SCAN, and then LDA, PBE0, ωB97M-V, Hartree–Fock, MP2 and CCSD(T) (2 atoms): 1,149 s on 16 vCPUs (AMD EPYC).", "a search of the pair's configurations, in all-electron Hartree–Fock in PySCF (2 atoms): 142 s on 16 vCPUs (Intel Xeon).", "all-electron r²SCAN single points without spin in PySCF, of the pair and its atoms (2 atoms): 39 s on 16 vCPUs (Intel Xeon)."]}